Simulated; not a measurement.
{"material": "amorphous Hf₈₂La₁₈ oxide", "nominal_atomic_percent": {"Hf": 28.18, "La": 6.19, "O": 65.64}, "how_its_cells_were_made": "The learned potential PET-MAD-S 1.6 cooled 6 melts of about 99 atoms (starting temperature 4400 to 4500 K) at 96 to 98 K/ps, with its pressure corrected to DFT's, to 45% of their starting temperature, and then to 300 K in a few ps. VASP, in r²SCAN+rVV10 without spin, then relaxed each glass's atoms and volume at 0 K. Springs kept the hot anions from pairing. So fast a quench leaves more disorder than a real glass has, and the composition may really crystallise or unmix.", "cell": "Number 1 of 6. One cell's values scatter about the glass's.", "atoms_in_the_cell": {"Hf": 28, "La": 6, "O": 65}, "structure": {"method": "A learned potential's quench, last relaxed in r²SCAN+rVV10 by our DFT code.", "cubic_cell_side_angstrom": 10.863, "positions_angstrom": {"Hf": [[6.87, 9.06, 3.59], [7.17, 0.21, 7.57], [8.62, 4.77, 7.22], [0.15, 1.66, 7.47], [3.69, 1.96, 6.17], [1.08, 1.25, 0.19], [4.33, 6.87, 0.33], [1.99, 6.92, 7.91], [4.47, 8.87, 5.76], [2.41, 7.89, 2.87], [1.88, 9.08, 0.22], [5.74, 6.1, 3.31], [7.01, 9.58, 10.69], [6.8, 2.4, 4.76], [3.35, 3.46, 0.97], [7.28, 7.9, 6.93], [0.81, 1.97, 3.61], [8.78, 2.55, 10.09], [6.65, 3.38, 1.59], [8.79, 0.93, 2.05], [5.89, 2.97, 8.65], [1.52, 9.8, 6.18], [0.12, 7.07, 5.26], [2.4, 4.8, 4.36], [2.85, 4.01, 8.74], [9.42, 10.7, 5.12], [9.5, 8.02, 1.98], [5.35, 5.43, 6.73]], "La": [[4.41, 0.39, 2.44], [7.75, 6.09, 10.32], [9.31, 4.91, 3.42], [0.77, 5.63, 0.09], [3.89, 10.5, 8.72], [10.13, 9.21, 8.89]], "O": [[7.8, 9.33, 8.51], [0.53, 8.38, 1.84], [1.26, 6.4, 3.64], [8.07, 9.02, 5.42], [7.69, 1.94, 8.54], [0.5, 3.86, 3.46], [5.33, 1.36, 7.41], [5.84, 9.73, 6.92], [6.94, 4.26, 3.5], [9.86, 3.12, 6.95], [2.38, 7.12, 0.95], [3.01, 8.65, 7.3], [2.72, 9.68, 2.05], [4.21, 2.84, 9.76], [4.35, 3.64, 7.22], [2.31, 1.91, 2.05], [5.82, 5.29, 1.31], [2.1, 2.38, 7.63], [8.77, 9.93, 3.0], [8.57, 6.81, 8.13], [7.04, 1.67, 2.8], [7.3, 7.29, 2.64], [4.96, 2.43, 1.45], [2.73, 0.2, 10.68], [5.34, 7.39, 7.11], [6.33, 9.88, 1.71], [6.09, 7.73, 10.53], [0.61, 0.8, 5.46], [4.37, 7.29, 2.38], [8.72, 8.45, 0.12], [3.41, 5.16, 10.58], [2.65, 8.58, 4.76], [0.29, 10.25, 10.71], [1.68, 3.24, 10.64], [5.99, 10.84, 9.54], [7.24, 6.03, 6.05], [9.56, 6.07, 1.25], [6.86, 3.36, 10.47], [10.84, 9.24, 4.9], [1.13, 10.62, 7.95], [3.66, 5.8, 8.05], [9.43, 0.14, 7.15], [3.63, 8.52, 10.14], [4.92, 2.09, 4.59], [5.24, 10.06, 4.2], [1.77, 5.95, 6.05], [4.41, 5.31, 4.82], [9.62, 7.13, 3.76], [9.55, 1.6, 3.97], [3.11, 4.68, 2.49], [8.34, 0.54, 0.15], [9.85, 5.54, 5.79], [10.8, 1.19, 1.85], [7.03, 3.56, 6.37], [6.46, 4.93, 8.43], [2.36, 2.82, 4.84], [10.6, 1.78, 9.51], [3.32, 10.86, 6.07], [5.74, 7.68, 4.63], [9.15, 4.38, 9.32], [0.46, 8.06, 7.03], [1.01, 7.71, 9.66], [8.75, 3.02, 1.31], [1.2, 5.2, 8.75], [7.5, 0.73, 5.54]]}}, "density": {"method": "The volume that VASP's r²SCAN+rVV10 gave after the learned potential's quench.", "known_error": "It was 4% from the measured density (root mean square) in 45 oxide glasses and dense films.", "g_per_cm3": 8.9}, "thermal_conductivity": {"method": "Calculated by the harmonic theory of Allen and Feldman, in r²SCAN+rVV10 without spin, by our plane-wave PAW DFT code. That relaxed the cell's atoms again at its volume, to 0.003 eV/Å, and found its force constants by perturbation theory, at 500 eV and Γ. They were interpolated to 4×4×4 wavevectors, with the long-ranged forces of the Born charges. A mode's diffusivity sums its couplings to the others by the heat flux, and we gave that sum's delta function a Gaussian's standard deviation of 1.1 meV, which is four spacings of the lower half of the modes. The modes have Bose–Einstein statistics, and the structure is frozen at every temperature. Anharmonicity, the long free paths of sound waves, any electrons' heat and a film's interfaces are left out.", "known_error": "It usually reads low, and it failed its check on films. For about 55 bulk oxide glasses at room temperature, it gave a median 0.8 of the measured value, and 0.65 to 1.1 for eight in ten. About a quarter of those were measured as diffusivities, which we multiplied by our own heat capacities. For 19 oxide and nitride films the median was 0.8 too, but that range was 0.5 to 1.6, and it predicted the changes between one laboratory's films no better than assuming none. In–Zn and In–Ga–Zn oxides read 0.45 to 0.75, and no oxide of Hf or Zr could be checked. Other temperatures are nearly unchecked, and the cold values can be much lower still, as Si₃N₄'s was at 100 K.", "at_300_k_w_per_m_k": 0.785, "along_x_y_and_z_at_300_k_w_per_m_k": [0.756, 0.824, 0.776], "by_temperature_w_per_m_k": {"100 K": 0.395, "150 K": 0.54, "200 K": 0.649, "250 K": 0.729, "300 K": 0.785, "400 K": 0.856, "500 K": 0.895, "600 K": 0.918}}, "dielectric_response": {"method": "Perturbation theory in r²SCAN+rVV10 by our DFT code, on a shifted 2×2×2 mesh, with the ions' part from the harmonic modes at Γ. One soft mode can dominate that part in a cell.", "known_error": "These weren't themselves checked against measurements. In 356 oxide cells both constants were a median 2% above those of a method in VASP, whose static constant erred by about 25% against measured oxides. That one was 1.6 to 1.8 times too high for five of nine films with much La or Zr, and only 0.4 to 0.6 of the four highest measured constants, those of Nb₂O₅, SrTa₂O₆, LaLuO₃ and a bismuth borate.", "electronic_dielectric_constant": 4.35, "static_dielectric_constant": 19.0, "mean_born_charges_e": {"Hf": 4.93, "La": 4.29, "O": -2.52}}, "run_times": ["r²SCAN+rVV10 relaxation, perturbation theory with a field and Allen–Feldman sums in our DFT code (99 atoms): 935 s on 16 vCPUs (AMD EPYC)."]}